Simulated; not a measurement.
{"formula": "Mg(OH)2", "space_group": "P-3m1", "property": "the optical frequencies, with the atoms that move in each", "method": {"name": "lattice dynamics at Γ, starting from the crystal as relaxed in r²SCAN+rVV10", "program": "our DFT code", "run_in": "r²SCAN+rVV10", "as_run": ["Our DFT code calculated the vibrations at Γ from displacements in r²SCAN+rVV10, for the relaxed crystal."], "in_general": "The harmonic frequencies at the zone centre of the primitive cell are calculated in the ground state's own method and magnetic order, for a metal or an insulator. They leave out the longitudinal shift, anharmonicity and the rest of the zone, so they can't show that a crystal is stable. Against 15 or more crystals' measurements, r²SCAN's and HSE06's highest frequency was typically 2 or 3% off, more if soft. Our DFT code gives the force constants, or VASP the forces on displaced atoms, from which our own scripts take them. The scripts impose the crystal's symmetry and the acoustic sum rule, and find the modes."}, "notes": ["Our DFT code calculated the vibrations at Γ from displacements in r²SCAN+rVV10, for the relaxed crystal."], "structure": {"cell": {"a": 3.134, "c": 4.612}, "sites": [["Mg", "1a", 0, 0, 0], ["O", "2d", "1/3", "2/3", 0.2249], ["H", "2d", "1/3", "2/3", 0.4333]], "relaxed_in": "r²SCAN+rVV10", "starting_structure": "a measured one from the Crystallography Open Database"}, "values": {"lowest_optical_vibration_at_Γ_in_cm⁻¹": 292, "highest_vibration_at_Γ_without_the_longitudinal_shift_in_cm⁻¹": 3823}, "notes_on_the_results": {"notes": ["Optical vibrations at Γ in cm⁻¹, each with the element that has the largest share of its kinetic energy: 292 (×2, 99% O), 381 (×2, 58% Mg), 410 (×2, 93% H), 467 (94% O), 490 (58% Mg), 863 (×2, 99% H), 3778 (94% H), 3823 (94% H). In a polar crystal these are the transverse frequencies.", "Each element's frequency in cm⁻¹, if one of its atoms moved in every primitive cell, all in step, with the other atoms held, as a root mean square over sites and directions: Mg 322, O 616 and H 2200. That leaves out the forces between an atom and its own copies, the nearest 3.1 Å away, so an atom that moved alone could be far faster. The root mean square of all the frequencies at Γ, with the three acoustic ones as zero, is 1452 cm⁻¹."]}, "run_times": {"this_calculation": ["Our DFT code, r²SCAN+rVV10 finite-difference Γ-point phonons with their ground state (5 atoms, 288 k-points): 1.7 min on 4 vCPUs (Intel Xeon)."]}}